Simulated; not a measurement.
{"formula": "Y2CrAgC", "space_group": "P4/mmm", "property": "relaxed structure and formation energy", "method": {"name": "r²SCAN", "program": "dft", "known_error": "On magnetic metals in our tests, it missed measured formation enthalpies by 0.08 eV per atom and volumes by 2% on average. Its competing phases and elements may have used any of our builds. Put on one zero, their energies agreed within 0.13 meV per atom in nine of ten, but about one magnetic run in fifty ended in another state."}, "notes": ["A learned potential took the relaxation's first steps, and DFT finished it. No distortion of lower symmetry was looked for, except any that an order of spins or orbitals brings, so the crystal may be unstable against one.", "The hull is built from a list of measured and predicted phases of these elements, in the same method. Most of those were relaxed by a learned potential and then loosely by DFT, which in a few left the potential's cell as it was.", "In our tests the cohesive energies of 22 transition metals missed by 0.4 eV per atom on average, and a compound carries its elements' errors in proportion.", "The states at the Fermi level are averaged over about 0.1 eV.", "Our list of phases has no other structure of this formula, so none was compared.", "r²SCAN puts the magnetic metals Cr, Fe and Co too low in energy beside many of their compounds, so one that has been made can seem unstable, most of all where that element is among its competing phases. In our tests, the formation energies of CoSb, Co₂P, Zr₂Co, HfCo₂, FeGe, FeSi and Cr₃Si lay about 0.1 to 0.2 eV per atom above measured ones, but those of Pt's alloys with Cr or Fe (CrPt₃, FePt, FePt₃ and Fe₃Pt) lay about as far below.", "r²SCAN can give a metal moments that are too large, or that the real one lacks, and can choose the wrong order."], "structure": {"cell": {"a": 5.022, "c": 3.891}, "sites": [["Y", "2e", 0, 0.5, 0.5], ["Cr", "1a", 0, 0, 0], ["Ag", "1c", 0.5, 0.5, 0], ["C", "1b", 0, 0, 0.5]], "relaxed_in": "r²SCAN", "before_relaxation": {"source": "a calculated one from the Alexandria database", "space_group": "P4/mmm", "cell": {"a": 5.031, "c": 3.882}, "sites": [["Y", "2e", 0, 0.5, 0.5], ["Cr", "1a", 0, 0, 0], ["Ag", "1c", 0.5, 0.5, 0], ["C", "1b", 0, 0, 0.5]]}}, "values": {"formation_energy_eV_per_atom": -0.312, "energy_above_hull_meV_per_atom": 14, "cohesive_energy_eV_per_atom": 4.75, "band_gap_eV": 0.0, "states_at_fermi_level_per_eV_per_atom": 0.36, "unenhanced_sommerfeld_coefficient_mJ_per_K2_per_mol_of_atoms": 0.84, "density_g_per_cm3": 5.92, "volume_Å3_per_atom": 19.63, "magnetic_order": "ferromagnetic", "kind_of_order_is_decided_in_this_method": true, "net_moment_μB_per_formula_unit": 2.55, "dimensions_of_bonding": 3, "is_polar": false, "nearest_neighbours_Å": {"Cr–C": 1.95, "Y–C": 2.51, "Y–Ag": 3.18}, "neighbours": {"Y": "2 C at 2.51 Å (180° apart), 4 Cr at 3.18 Å, 4 Ag at 3.18 Å and 4 Y at 3.55 Å", "Cr": "2 C at 1.95 Å (180° apart), 8 Y at 3.18 Å and 4 Ag at 3.55 Å", "Ag": "8 Y at 3.18 Å and 4 Cr at 3.55 Å", "C": "2 Cr at 1.95 Å (180° apart) and 4 Y at 2.51 Å [CCr₂Y₄ octahedron]"}, "shortest_distances_of_other_pairs_Å": {"Cr–Cr": 3.89, "Ag–Ag": 3.89}, "lowest_mixture_of_other_formulas": [{"formula": "Y3CrC3", "space_group": "Cmcm", "share_of_atoms": 0.467, "formation_energy_eV_per_atom": -0.421, "structure_is_from": "Alexandria"}, {"formula": "YAg", "space_group": "Pm-3m", "share_of_atoms": 0.4, "formation_energy_eV_per_atom": -0.323, "structure_is_from": "the Materials Project"}, {"formula": "Cr", "share_of_atoms": 0.133}], "energy_above_that_mixture_meV_per_atom": 14}, "notes_on_the_results": {"notes": ["The formation energy is relative to hcp Y (ferromagnetic in r²SCAN, unlike the real metal; the moments lower that metal by about 40 meV per Y atom), antiferromagnetic bcc Cr, fcc Ag and graphite."]}, "run_times": {"relaxation_and_ground_state": ["The learned potential PET-OMat, first guess at the structure, which DFT may not use (5 atoms): 9 s on 4 vCPUs (Intel Xeon).", "r²SCAN single point, 10 runs: from 6 s (5 atoms, 96 k-points, spin-polarised) to 24 s (5 atoms, 882 k-points, spin-polarised) on 4 vCPUs (AMD EPYC), summing to 2.8 min.", "r²SCAN single point, 2 runs (spin-polarised): 13 s (10 atoms, 448 k-points) and 24 s (20 atoms, 112 k-points, light settings) on 16 vCPUs (AMD EPYC).", "r²SCAN relaxation (5 atoms, 384 k-points, spin-polarised, 5 steps): 14 s on 4 vCPUs (AMD EPYC).", "r²SCAN relaxation, 2 runs (10 atoms, 192 k-points, spin-polarised): 11 s (5 steps) and 17 s (6 steps) on 16 vCPUs (AMD EPYC).", "r²SCAN single point with band energies (5 atoms, 882 k-points, bands at 228 k-points, spin-polarised): 9 s on 16 vCPUs (AMD EPYC).", "Together these used 32 vCPU-minutes."]}}